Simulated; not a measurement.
{"formula": "La2GeI2", "space_group": "R-3m", "property": "large polarons", "method": {"name": "r²SCAN+rVV10, by Fröhlich's model and Feynman's solution of it, from the band masses, the Born charges and the vibrations at Γ, with the response to a field in r²SCAN", "program": "dft", "known_error": "In our tests on six simple semiconductors and halides, the electrons' coupling lay within 20% of the value that follows from measurements in five (listed by Devreese, arXiv:cond-mat/0004497) and was half of it in CuCl (whose measured phonon we took from memory), and holes, edges of d or f bands and compounds of Pb, Bi or Po weren't tested."}, "notes": ["Spin–orbit coupling is left out. Where an edge is made of the levels of I, other than s levels, it can change that carrier's mass severalfold, and the other values change with the mass.", "Masses are in electron masses, at the polar phonons' energy from each band edge, and α is the Fröhlich coupling. The model leaves out short-range forces, which can trap a carrier whatever its α.", "Here k is in the reciprocal vectors of the cell that is given."], "caution": "Some of these results are doubtful; see the notes after them.", "structure": {"cell": {"a": 4.47, "c": 32.493}, "sites": [["La", "6c", 0, 0, 0.3851], ["Ge", "3a", 0, 0, 0], ["I", "6c", 0, 0, 0.2183]], "relaxed_in": "r²SCAN+rVV10", "starting_structure": "a measured one from the Crystallography Open Database"}, "values": {"electron_frohlich_coupling": 1.2, "electron_polaron_binding_meV": 25, "electron_polaron_mass_m_e": 0.64, "hole_frohlich_coupling": null, "hole_polaron_binding_meV": null, "hole_polaron_mass_m_e": null, "mean_longitudinal_polar_phonon_meV": 20}, "ground_state": {"method": "r²SCAN+rVV10", "program": "dft", "energy_above_hull_meV_per_atom": 0, "magnetic_order": "none"}, "notes_on_the_results": {"notes": ["ε∞ is 10.59 and ε₀ is 25.7, and 1/ε∞ − 1/ε₀, as a mean over directions, is 0.0539. The longitudinal polar modes that screen most lie between 17 and 24 meV.", "Electrons, at the zone-boundary point k = (0.5, 0, 0.5): the conductivity mass is 0.45, and α uses ⟨√m⟩² = 0.71. Summed over the polar modes, α is 1.20, and with a mean phonon of 20 meV the length √(ħ/2mω) is 16.3 Å. The polaron is bound by 24.7 meV, and its mass is 0.64. With the band's anisotropy, the coupling is taken to add to the polaron's mass as α = 1.82 would in a round band. By direction and band, the masses run from about 0.18 to 8.1 or more, so one mass stands for them only roughly.", "Holes, at Γ: the conductivity mass is 1.6, and α uses ⟨√m⟩² = 1.6, over 2 bands. Summed over the polar modes, α is 1.79, and with a mean phonon of 20 meV the length √(ħ/2mω) is 10.9 Å. The polaron is bound by 37.1 meV, and its mass is 2.4. With the band's anisotropy, the coupling is taken to add to the polaron's mass as α = 2.02 would in a round band. The bands' mixing, which is left out, would make the polaron heavier. By direction and band, the masses run from about 0.36 to 7.8 or more, so one mass stands for them only roughly. None of these numbers for the holes counts as a value, since in r²SCAN+rVV10 another valley at the zone-boundary point k = (0.5, 0, 0.5), or a flat stretch of the band, lies within 0.05 eV of their edge, and the model leaves that out.", "With so narrow a calculated gap, ε∞ and a light band's mass can be far off, and the polarons' values with them.", "The remaining notes are on the crystal's structure and ground state.", "At its size, the gap in r²SCAN+rVV10 is typically 20 to 40% too narrow, by our tests, and can be under half the real one."]}, "run_times": {"this_property": ["r²SCAN+rVV10 finite-difference Γ-point phonons with their ground state (5 atoms, 338 k-points): 28 s on 16 vCPUs (AMD EPYC).", "r²SCAN DFPT permittivity and Born charges with their ground state (5 atoms, 338 k-points, further k-points of its own for the field's response): 34 s on 16 vCPUs (AMD EPYC).", "r²SCAN+rVV10 single point with band energies, 6 runs (5 atoms, 121 k-points): from 8 s (bands at 12 k-points) to 16 s (bands at 98 k-points) on 4 vCPUs (AMD EPYC), summing to 68 s.", "Together these used 21 vCPU-minutes."]}}